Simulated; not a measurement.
{"material": "amorphous SiO₂/largely crystalline HfO₂ with an oxide layer of Ba, at 3.6×10¹⁴ cations/cm²", "family": "thinner and thicker dipole layers between amorphous silica and largely crystalline hafnia", "design": {"dopant": "Ba", "codopant": null, "share": 50, "cations": 4}, "added_cations_1e14_per_cm2": {"Ba": 3.63}, "method": "Learned potentials made this structure. NEP89 quenched the two films, and PET-MAD relaxed them, and then, with every mass set to 25 u, melted the middle of the stack at 5000 K, held it at 3200 K for 4.5 ps, cooled it to 1400 K in 9 ps and then to 100 K, and relaxed it. r²SCAN at 500 eV (PAW, Γ point, dipole correction) then relaxed it for up to 12 steps, towards 0.12 eV/Å. Atoms tagged 0 stayed where the potentials put them, and those tagged 2 moved as one body. The undoped stacks' and crystalline oxides' values were calculated beforehand in the DFT code, with the same PAW files. A threshold shift is the vacuum step of a blank, which is the same stack with a layer of HfO₂, less this stack's. The blank's layer has as many cations as this one. What HSE06 adds to the blank is taken from a blank with eight. No cell was tested for whether bonds still join the silica to the hafnia.", "check_against_measurements": "At this dose the method failed its check. With La, Al and Y, mean shifts from the blank were 0.165 V off, where predicting no shift gives 0.166, though the three came out in the measured order. From the stack with no layer, which wasn't the check's zero, they were 0.05 V off. The measured values were interpolated or scaled from other doses, and the other elements and quantities are unchecked at this one. No measured shift was compared for Ba.", "limits": "There is no silicon channel, gate metal or fixed charge, and the layer was put at the interface by hand. The potentials have no explicit long-range electrostatics. PET-MAD's energies favour large dipoles more than r²SCAN's do, so it probably exaggerates differences between layers. The slab's free faces can set its gap. The melt's height is fixed by an assumed volume for each oxide, which the added thickness mostly repeats.", "note": "This is one small glass. Its step scatters from glass to glass by 0.6 to 1.2 V, depending on the layer, so only the mean of many is a prediction. A state's shares are as the DFT code divides it among the atoms, and another division would give other shares.", "zero_of_the_shifts": "The blank only adds HfO₂ to HfO₂, which should shift nothing, yet its vacuum step lies 0.21 ± 0.05 V from that of the stack with no layer, for an unknown cause. So the zero of these shifts is unsure by about that much, and those from the blank were mostly more negative than the measured ones.", "threshold_shift_of_all_cells_V": {"mean": -0.871, "standard_error": 0.087, "cells": 127, "mean_from_the_stack_with_no_layer": -0.658}, "r2SCAN": {"vacuum_step_hafnia_less_silica_eV": -1.201, "slab_gap_eV": 4.327, "highest_filled_state_shares": {"O": 0.92, "Si": 0.02, "Hf": 0.04, "Ba": 0.02}, "lowest_empty_state_shares": {"O": 0.39, "Si": 0.0, "Hf": 0.61, "Ba": 0.0}, "threshold_shift_V": -0.47, "largest_force_left_eV_per_angstrom": 0.109, "dopants": {"Ba": {"effective_coordination_number": 5.44, "oxygen_bond_angstrom": 2.685, "share_of_its_oxygens_on_Si": 0.53, "share_of_its_oxygens_on_Hf": 0.58}}, "Si_O_Si_bridges": 45, "oxygens_on_one_Si": 6, "O_O_bonds": 0}, "structure_from_the_learned_potentials": {"cell_angstrom": [10.5, 10.5, 28.0], "elements": "O Si O O O O O O O O O O O Si Si Si O O Si Si O O O O Si Si O Si Si O Si O Si O O O O Si O Si Si O O O Si O O O O O Si O O O O O O O Si O Si O Si O O Si Si Si Si O O O Hf O O Hf Hf O O O O O O O O O O O O Hf O O O Hf O Hf O O O O O O Hf O Hf O O Hf Hf Hf O O Hf O O O Hf Hf O O O O Hf O Hf Hf O Hf O Hf O Hf O O Hf Hf O O O Hf O O O Hf Ba O O O O Ba Ba Ba", "tags": "01100111000100001100110111110001100100111000001010010110000111100011001111121122222111212221111211212221112211212222112211212122112221122211121211111111", "positions_angstrom": [[9.02, 7.674, 6.122], [7.58, 8.776, 12.442], [2.887, 7.776, 10.902], [6.569, 7.898, 8.731], [5.704, 0.952, 7.773], [0.815, 8.573, 12.397], [6.181, 8.272, 13.101], [2.867, 1.418, 10.032], [7.184, 9.766, 6.184], [5.627, 4.313, 5.556], [6.888, 3.154, 7.44], [9.698, 6.375, 12.22], [9.786, 10.264, 6.081], [10.114, 6.482, 6.46], [3.222, 9.884, 6.402], [6.782, 3.162, 5.812], [9.014, 5.932, 16.573], [0.258, 7.139, 14.614], [4.653, 4.762, 6.821], [9.652, 3.538, 6.096], [5.908, 6.209, 10.549], [0.197, 4.088, 12.656], [3.261, 10.345, 7.954], [5.621, 2.775, 9.786], [4.826, 5.499, 11.491], [2.432, 6.503, 9.985], [1.526, 9.73, 9.995], [10.214, 7.588, 13.164], [9.175, 4.836, 8.718], [6.327, 1.685, 5.321], [5.993, 0.391, 6.249], [9.509, 0.842, 11.229], [1.999, 9.036, 11.363], [0.166, 2.249, 5.955], [3.303, 5.57, 6.397], [1.107, 5.88, 10.617], [5.41, 5.811, 7.787], [2.508, 6.942, 6.814], [2.867, 10.185, 12.138], [5.747, 2.621, 11.358], [7.617, 9.01, 9.411], [2.224, 7.022, 8.406], [3.272, 8.268, 6.321], [9.987, 6.098, 8.052], [8.67, 9.215, 6.612], [1.891, 0.118, 5.78], [7.237, 0.041, 9.915], [4.352, 3.371, 7.658], [7.377, 10.387, 12.516], [10.084, 5.055, 5.649], [0.534, 0.724, 6.484], [9.628, 4.423, 10.213], [1.067, 7.062, 6.102], [2.314, 2.209, 12.556], [5.298, 4.022, 12.006], [8.748, 9.251, 8.234], [8.274, 3.358, 5.24], [9.363, 3.619, 7.679], [5.638, 2.512, 8.246], [4.775, 1.443, 11.906], [7.956, 0.779, 11.228], [7.276, 2.232, 11.647], [10.439, 5.094, 11.456], [4.597, 10.316, 5.681], [0.81, 0.624, 8.113], [6.348, 6.304, 8.987], [3.157, 1.258, 11.651], [5.439, 7.153, 14.08], [2.168, 0.381, 9.003], [7.698, 5.417, 8.982], [7.935, 8.337, 10.901], [3.554, 5.395, 10.466], [0.214, 7.214, 16.67], [8.869, 8.489, 13.392], [0.227, 6.103, 18.463], [2.022, 0.767, 22.327], [1.818, 9.977, 18.518], [2.111, 6.241, 16.679], [3.771, 7.166, 22.759], [3.771, 9.973, 22.7], [7.27, 9.974, 22.707], [7.273, 1.916, 22.758], [3.772, 4.723, 22.705], [10.441, 0.549, 17.982], [7.226, 3.628, 19.135], [3.605, 6.273, 18.798], [9.012, 4.77, 20.751], [4.268, 7.739, 15.042], [9.02, 7.491, 20.944], [9.021, 0.769, 22.33], [5.52, 10.018, 20.746], [6.126, 9.018, 16.78], [2.043, 3.726, 17.06], [5.772, 9.938, 18.487], [0.269, 8.801, 19.18], [2.022, 6.018, 22.332], [4.649, 6.203, 12.954], [6.707, 6.543, 14.92], [9.011, 10.018, 20.745], [7.243, 2.053, 15.486], [7.27, 4.725, 22.713], [5.521, 4.769, 20.75], [5.523, 0.768, 22.331], [8.989, 3.271, 17.276], [5.457, 5.104, 18.661], [3.804, 9.093, 18.7], [3.771, 1.914, 22.757], [0.272, 3.354, 21.232], [0.443, 2.388, 17.277], [2.007, 5.045, 18.603], [2.019, 4.765, 20.749], [0.322, 3.592, 19.081], [3.774, 8.603, 21.228], [2.022, 2.239, 20.94], [5.522, 7.49, 20.946], [2.019, 10.014, 20.744], [3.606, 7.52, 17.035], [9.017, 4.866, 18.553], [0.269, 9.973, 22.697], [0.272, 7.166, 22.757], [5.23, 1.155, 17.597], [2.321, 1.257, 17.817], [0.272, 8.602, 21.227], [3.8, 2.267, 15.302], [7.272, 3.359, 21.234], [9.021, 9.747, 18.604], [7.273, 7.167, 22.76], [3.772, 3.354, 21.231], [9.059, 8.488, 17.003], [7.068, 2.358, 17.39], [0.273, 1.914, 22.756], [9.02, 6.02, 22.335], [5.524, 2.241, 20.945], [7.364, 6.073, 18.542], [7.272, 7.228, 16.82], [5.523, 6.019, 22.335], [9.022, 2.242, 20.943], [0.27, 4.724, 22.702], [7.281, 8.702, 19.143], [3.794, 2.548, 17.193], [5.529, 3.775, 17.148], [2.022, 7.488, 20.942], [3.767, 3.694, 19.093], [7.271, 8.608, 21.231], [5.471, 0.42, 14.628], [7.568, 0.656, 18.386], [1.78, 8.743, 16.948], [0.264, 2.498, 15.349], [5.376, 6.537, 17.191], [8.654, 4.123, 14.603], [2.324, 4.12, 14.272], [0.236, 0.936, 13.317]]}, "structure_after_r2SCAN": {"cell_angstrom": [10.5, 10.5, 28.0], "elements": "O Si O O O O O O O O O O O Si Si Si O O Si Si O O O O Si Si O Si Si O Si O Si O O O O Si O Si Si O O O Si O O O O O Si O O O O O O O Si O Si O Si O O Si Si Si Si O O O Hf O O Hf Hf O O O O O O O O O O O O Hf O O O Hf O Hf O O O O O O Hf O Hf O O Hf Hf Hf O O Hf O O O Hf Hf O O O O Hf O Hf Hf O Hf O Hf O Hf O O Hf Hf O O O Hf O O O Hf Ba O O O O Ba Ba Ba", "tags": "01100111000100001100110111110001100100111000001010010110000111100011001111121122222111212221111211212221112211212222112211212122112221122211121211111111", "positions_angstrom": [[9.02, 7.674, 6.122], [7.682, 8.769, 12.359], [2.952, 7.738, 10.865], [6.569, 7.898, 8.731], [5.704, 0.952, 7.773], [0.831, 8.522, 12.273], [6.24, 8.293, 12.921], [2.888, 1.415, 10.003], [7.184, 9.766, 6.184], [5.627, 4.313, 5.556], [6.888, 3.154, 7.44], [9.676, 6.345, 12.104], [9.786, 10.264, 6.081], [10.114, 6.482, 6.46], [3.222, 9.884, 6.402], [6.782, 3.162, 5.812], [9.131, 5.924, 16.314], [0.389, 7.034, 14.423], [4.653, 4.762, 6.821], [9.652, 3.538, 6.096], [5.922, 6.19, 10.54], [0.237, 4.08, 12.57], [3.261, 10.345, 7.954], [5.635, 2.792, 9.778], [4.828, 5.46, 11.438], [2.461, 6.477, 9.954], [1.556, 9.7, 9.96], [10.259, 7.531, 13.042], [9.175, 4.836, 8.718], [6.327, 1.685, 5.321], [5.993, 0.391, 6.249], [9.536, 0.942, 11.031], [2.05, 8.994, 11.306], [0.166, 2.249, 5.955], [3.303, 5.57, 6.397], [1.132, 5.87, 10.574], [5.41, 5.811, 7.787], [2.508, 6.942, 6.814], [2.917, 10.131, 12.088], [5.744, 2.596, 11.344], [7.62, 9.008, 9.39], [2.224, 7.022, 8.406], [3.272, 8.268, 6.321], [9.987, 6.098, 8.052], [8.67, 9.215, 6.612], [1.891, 0.118, 5.78], [7.194, 0.022, 9.897], [4.352, 3.371, 7.658], [7.556, 10.384, 12.458], [10.084, 5.055, 5.649], [0.534, 0.724, 6.484], [9.645, 4.38, 10.178], [1.067, 7.062, 6.102], [2.261, 2.131, 12.484], [5.269, 3.99, 11.988], [8.748, 9.251, 8.234], [8.274, 3.358, 5.24], [9.363, 3.619, 7.679], [5.638, 2.512, 8.246], [4.78, 1.402, 11.851], [7.994, 0.806, 11.136], [7.273, 2.22, 11.63], [10.464, 5.077, 11.383], [4.597, 10.316, 5.681], [0.81, 0.624, 8.113], [6.348, 6.304, 8.987], [3.161, 1.212, 11.615], [5.518, 7.173, 13.905], [2.168, 0.381, 9.003], [7.698, 5.417, 8.982], [8.043, 8.33, 10.832], [3.569, 5.343, 10.402], [0.343, 7.209, 16.467], [8.936, 8.439, 13.335], [0.355, 6.046, 18.19], [2.159, 0.702, 21.947], [1.943, 9.961, 18.161], [2.229, 6.22, 16.42], [3.908, 7.101, 22.379], [3.908, 9.908, 22.32], [7.406, 9.91, 22.327], [7.41, 1.851, 22.378], [3.908, 4.658, 22.325], [10.584, 0.501, 17.604], [7.352, 3.57, 18.77], [3.742, 6.221, 18.505], [9.148, 4.705, 20.371], [4.369, 7.821, 14.838], [9.157, 7.426, 20.564], [9.157, 0.704, 21.95], [5.657, 9.953, 20.366], [6.281, 9.026, 16.434], [2.186, 3.692, 16.703], [5.915, 9.923, 18.136], [0.394, 8.734, 18.778], [2.158, 5.953, 21.952], [4.662, 6.208, 12.867], [6.798, 6.528, 14.679], [9.147, 9.954, 20.366], [7.403, 1.975, 15.146], [7.406, 4.661, 22.333], [5.657, 4.705, 20.37], [5.659, 0.703, 21.951], [9.116, 3.227, 16.935], [5.594, 5.054, 18.306], [3.933, 9.064, 18.35], [3.908, 1.849, 22.377], [0.409, 3.289, 20.852], [0.589, 2.355, 16.946], [2.148, 4.994, 18.256], [2.156, 4.7, 20.369], [0.461, 3.534, 18.719], [3.91, 8.538, 20.849], [2.159, 2.174, 20.56], [5.658, 7.426, 20.566], [2.156, 9.949, 20.364], [3.723, 7.504, 16.786], [9.136, 4.815, 18.204], [0.406, 9.908, 22.317], [0.409, 7.101, 22.377], [5.362, 1.109, 17.206], [2.459, 1.217, 17.434], [0.409, 8.538, 20.848], [3.949, 2.258, 14.948], [7.408, 3.294, 20.854], [9.152, 9.735, 18.239], [7.41, 7.102, 22.38], [3.909, 3.29, 20.851], [9.19, 8.502, 16.634], [7.202, 2.311, 17.027], [0.41, 1.849, 22.376], [9.157, 5.955, 21.955], [5.66, 2.176, 20.566], [7.483, 6.023, 18.252], [7.409, 7.23, 16.574], [5.659, 5.954, 21.955], [9.158, 2.178, 20.563], [0.407, 4.659, 22.323], [7.424, 8.636, 18.742], [3.937, 2.516, 16.825], [5.68, 3.747, 16.773], [2.158, 7.423, 20.562], [3.906, 3.636, 18.724], [7.408, 8.543, 20.852], [5.549, 0.319, 14.402], [7.687, 0.629, 18.071], [1.918, 8.742, 16.596], [0.374, 2.496, 15.047], [5.507, 6.547, 16.912], [8.711, 4.122, 14.315], [2.389, 4.136, 14.033], [0.185, 0.833, 13.208]]}, "run_times": ["melt and quench of 2 cells with the learned potential PET-MAD, 64 runs (152 atoms): 2,449 to 5,325 s each on 4 vCPUs (AMD EPYC, Intel Xeon).", "r²SCAN relaxation, 127 runs (152 atoms): 85 to 1,193 s each on 16 vCPUs (AMD EPYC, Intel Xeon).", "HSE06 single point, 4 runs (152 atoms): 328 to 542 s each on 16 vCPUs (AMD EPYC)."]}